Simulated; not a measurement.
{"formula": "Tl3SmHo2S6", "space_group": "C2/m", "property": "relaxed structure and formation energy", "method": {"name": "r²SCAN+rVV10", "program": "our DFT code"}, "notes": ["A learned potential took the relaxation's first steps, and DFT finished it. No distortion of lower symmetry was looked for, except any that an order of spins or orbitals brings, so the crystal may be unstable against one.", "The values with spin–orbit coupling rest on a further run, with no atom moved. All the others leave it out. In our tests on six compounds, our DFT code and VASP differed by 0.01 eV per atom on average in the coupling's effect on the formation energy.", "The hull is built from a list of measured and predicted phases of these elements, in the same method. Most of those were relaxed by a learned potential and then loosely by DFT, which in a few left the potential's cell as it was.", "A label such as Tl1 counts that element's sites, in the structure's order.", "Our list of phases has no other structure of this formula, so none was compared.", "Sm and Ho are calculated as trivalent, with their 4f electrons held in the core, so those moments and levels are left out. Their PAW files are pslibrary's, regenerated with an added f projector that was set by agreement with VASP.", "Holding 4f in the core leaves false steps in formation energy from one lanthanide to the next. The energy above the hull mostly cancels these steps. A frozen 4f shell overstates the lanthanides' contraction. In our r²SCAN tests against measured cells, insulators' volumes were typically 2% too large with Pr or Nd and 1 to 2% too small with Dy to Tm, against 0.5% too large with Y, La or Lu. Sm's empty 4f level may really lie below the conduction band, and narrow the gap.", "The gap in r²SCAN+rVV10 is typically 20 to 30% too narrow, by our tests.", "With spin–orbit coupling a gap in r²SCAN+rVV10 is usually too narrow, so it needn't be nearer the real one than the gap without.", "Its values with spin–orbit coupling are our DFT code's without it, plus the changes that VASP finds in r²SCAN, since our DFT code can't add it with our PAW files that hold 4f electrons in the core."], "structure": {"cell": {"a": 6.935, "b": 12.009, "c": 7.804, "beta": 107.22}, "sites": [["Tl", "2a", 0, 0, 0], ["Tl", "4g", 0, 0.3346, 0], ["Sm", "2d", 0, 0.5, 0.5], ["Ho", "4h", 0, 0.1667, 0.5], ["S", "4i", 0.2261, 0, 0.6996], ["S", "8j", 0.2374, 0.3297, 0.7013]], "relaxed_in": "r²SCAN+rVV10", "before_relaxation": {"source": "a calculated one from the Alexandria database", "space_group": "C2/m", "cell": {"a": 7.016, "b": 12.151, "c": 7.874, "beta": 107.28}, "sites": [["Tl", "2a", 0, 0, 0], ["Tl", "4g", 0, 0.3341, 0], ["Sm", "2d", 0, 0.5, 0.5], ["Ho", "4h", 0, 0.1666, 0.5], ["S", "4i", 0.2258, 0, 0.6976], ["S", "8j", 0.2364, 0.3299, 0.699]]}}, "values": {"formation_energy_eV_per_atom": -1.728, "energy_above_hull_meV_per_atom": 2, "band_gap_eV": 1.77, "gap_is_direct": false, "least_direct_gap_eV": 2.16, "density_g_per_cm3": 6.88, "volume_Å3_per_atom": 25.87, "magnetic_order_without_4f_moments": "none", "formation_energy_with_spin_orbit_eV_per_atom": -1.692, "band_gap_with_spin_orbit_eV": 1.65, "least_direct_gap_with_spin_orbit_eV": 1.97, "dimensions_of_bonding": 3, "is_polar": false, "nearest_neighbours_Å": {"Ho–S": 2.73, "Sm–S": 2.79, "Tl–S": 3.18}, "neighbours": {"Tl1": "6 S (2 at 3.18 and 4 at 3.23 Å) [TlS₆ octahedron, angles 76 to 104°]", "Tl2": "6 S (2 at 3.18 and 4 at 3.23 Å) [TlS₆ octahedron, angles 76 to 104°]", "Sm": "6 S (2 at 2.79 and 4 at 2.80 Å) [SmS₆ octahedron, angles 86 to 94°]", "Ho": "6 S at 2.73 Å [HoS₆ octahedron, angles 86 to 93°]", "S1": "2 Ho at 2.73 Å, 1 Sm at 2.79 Å and 3 Tl (1 at 3.18 and 2 at 3.23 Å)", "S2": "2 Ho at 2.73 Å, 1 Sm at 2.80 Å and 3 Tl (1 at 3.18 and 2 at 3.23 Å)"}, "shortest_distances_of_other_pairs_Å": {"Tl–Tl": 3.97}, "lowest_mixture_of_other_formulas": [{"formula": "TlHoS2", "space_group": "R-3m", "share_of_atoms": 0.667, "formation_energy_eV_per_atom": -1.741, "structure_is_from": "the Materials Project"}, {"formula": "TlSmS2", "space_group": "R-3m", "share_of_atoms": 0.333, "formation_energy_eV_per_atom": -1.707, "structure_is_from": "the Materials Project"}], "energy_above_that_mixture_meV_per_atom": 2}, "notes_on_the_results": {"notes": ["Through its 6 S, each Tl shares edges with 6 Tl, 2 Sm and 4 Ho, and corners with 2 Sm and 4 Ho. Through its 6 S, Sm shares edges with 6 Tl and 6 Ho, and corners with 6 Tl. Through its 6 S, Ho shares edges with 6 Tl, 3 Sm and 3 Ho, and corners with 6 Tl.", "The formation energy is relative to hcp Tl, rhombohedral Sm, hcp Ho (taken without spin, though weak 5d moments would lower that metal by about 20 meV per atom in r²SCAN with 4f frozen) and orthorhombic S₈.", "No moments survive from a start with parallel spins.", "The band gap is indirect, from the zone-boundary point k = (0, 0, 0.5) to the zone-boundary point k = (0, 1, 0). The least direct gap lies at the zone-boundary point k = (0, 0, 0.5). Here k is in the reciprocal axes of the conventional cell.", "In VASP's r²SCAN, the gap with spin–orbit coupling is 1.71 eV, against 1.83 eV without it. Its band edges weren't searched for again with spin–orbit coupling, so its gap with that may be too wide."], "on_the_method": {"known_error": "On compounds with a large volume per atom in our tests, it missed measured formation enthalpies by 0.06 eV per atom and volumes by 1.7% on average. Its competing phases and elements may have used any of our builds. Put on one zero, their energies agreed within 0.13 meV per atom in nine of ten, but about one magnetic run in fifty ended in another state."}}, "run_times": {"relaxation_and_ground_state": ["The learned potential PET-OMat, first guess at the structure, which DFT may not use (12 atoms): 8 s on 4 vCPUs (AMD EPYC).", "Our DFT code, r²SCAN+rVV10 single point (12 atoms, 30 k-points, spin-polarised): 24 s on 4 vCPUs (Intel Xeon).", "Our DFT code, r²SCAN+rVV10 relaxation, 2 runs (12 atoms): 10 s (30 k-points, 6 steps) and 16 s (135 k-points, 3 steps) on 16 vCPUs (Intel Xeon).", "Our DFT code, r²SCAN+rVV10 single point with band energies (12 atoms, 30 k-points, bands at 77 k-points): 9 s on 16 vCPUs (Intel Xeon).", "Our DFT code, r²SCAN+rVV10 single point with band energies (12 atoms, 30 k-points, bands at 29 k-points): 19 s on 4 vCPUs (Intel Xeon)."]}}